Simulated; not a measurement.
{"formula": "Ba2InGaO5", "space_group": "Imma", "property": "point defect", "of": {"defect": "O vacancy", "site": ["O", "8g", 0.25, 0.0113, 0.25]}, "method": {"name": "DD-RSH-CAM supercell at one k-point, with the atoms held where r²SCAN left them after a search in PBEsol, and corrected for its size", "program": "VASP 6.6.1, with our DFT code for the band gap and the permittivities, and pydefect 0.10.1 for the correction", "known_error": "Seven anion vacancies' levels were 0.2 eV from measured ones on average."}, "notes": ["Charges from +2 to 0 were calculated, in a supercell of 90 atoms whose images lie 12.2 Å apart. There, at one mean-value k-point, away from Γ, VASP relaxed nine defect structures with PBEsol, and then, with r²SCAN, the best at each charge that the defect held. A relaxation stops, often at its first step in the second functional, once it is predicted to gain under 4 meV more in the first or 8 meV in the second, and that gain is counted. One that runs out of steps may have up to 50 meV left. The size correction (after Kumagai and Oba) uses a static permittivity of 14.2 to 20.0 by axis. Of three sites it is on the one that is lowest at a charge of +2, by 0.90 and 1.59 eV in PBEsol. Its other charges were started only there, and on another site its levels may differ.", "In our tests on nine oxides of Zn, Cd or main-group metals, DD-RSH-CAM's gap was always wider than the measured one, by 0.7 eV on average. So this gap may be too wide, and levels may lie nearer one edge or both than is given.", "The remaining notes are on the crystal's structure and ground state.", "The gap of an oxide of Zn, Cd, In or tetravalent Sn in r²SCAN is often half the real one."], "caution": "Some of these results are doubtful; see the notes after them.", "values": {"host_band_gap_eV": 4.13, "stable_charges": [2, 1, 0], "further_charges_may_be_stable": true, "transition_levels": [{"charges": "+2/+1", "above_valence_band_eV": 2.78, "below_conduction_band_eV": 1.34}, {"charges": "+1/0", "above_valence_band_eV": 3.08, "below_conduction_band_eV": 1.05}]}, "structure": {"cell": {"a": 5.939, "b": 15.535, "c": 6.136}, "sites": [["Ba", "8h", 0, 0.1191, 0.5057], ["In", "4a", 0, 0, 0], ["Ga", "4e", 0, 0.25, 0.0651], ["O", "4c", 0.25, 0.25, 0.25], ["O", "8g", 0.25, 0.0113, 0.25], ["O", "8h", 0, 0.1459, 0.9296]], "relaxed_in": "r²SCAN", "starting_structure": "a calculated one from the Materials Project"}, "ground_state": {"method": "r²SCAN", "program": "our DFT code", "energy_above_hull_meV_per_atom": 0, "magnetic_order": "none"}, "notes_on_the_results": {"notes": ["VASP then ran DD-RSH-CAM on three of the defect's structures and on the perfect cell, with the atoms held. Those are the states that were stable in r²SCAN or might become so, and the hybrid hasn't tested any other charge. The valence-band top is the perfect cell's highest level, moved by r²SCAN's step from its k-point to the true top, and the gap of 4.1 eV is DD-RSH-CAM's by our DFT code. DD-RSH-CAM's share of exact exchange falls from 100% at short range to 25% at long range, which is the inverse of the crystal's electronic permittivity, and is half way between at 0.3 Å.", "As the Fermi level rises through the gap, the defect's charge goes from +2 to +1, then 0. (+2/+1) lies 2.78 eV above the valence-band top and 1.34 eV below the conduction-band bottom. (+1/0) lies 3.08 eV above the valence-band top and 1.05 eV below the conduction-band bottom. No negative state was found to be stable in the gap.", "Counting from the valence-band top, the study from r²SCAN's energies, in HSE06's gap of 2.9 eV, has (+2/+1) at 1.94 eV; (+1/0) at 2.20 eV. That puts (+2/+1) 0.96 eV and (+1/0) 0.71 eV below HSE06's conduction-band bottom.", "At a charge of +2, its 2 nearest In (at first 2.14 Å away) move about 0.15 Å outwards. At a charge of +1, with one unpaired electron and 58% of the atoms' spin on two In and four O, its 2 nearest In (at first 2.14 Å away) move about 0.05 Å outwards. At a charge of 0, its 2 nearest In (at first 2.14 Å away) move about 0.15 Å inwards.", "No run was made at a negative charge, since the search stops where PBEsol shows no level of the defect's own for more electrons, so such a state isn't ruled out.", "The remaining notes are on the crystal's structure and ground state.", "The crystal's relaxation began in space group Ima2 with 18 atoms in the primitive cell, and ended within 0.03 Å of the higher symmetry of space group Imma."]}, "run_times": {"this_property": ["Our DFT code, r²SCAN DFPT permittivity and Born charges with their ground state (18 atoms, 64 k-points, further k-points of its own for the field's response): 46 s on 16 vCPUs (Intel Xeon).", "Our DFT code, RPA@r²SCAN dielectric matrix at one q-point with its ground state (18 atoms, 4 k-points, 1,181 empty bands, 150 eV screening cutoff): 39 s on 16 vCPUs (AMD EPYC).", "Our DFT code, DD-RSH-CAM single point (18 atoms, 32 k-points): 95 s on 16 vCPUs (AMD EPYC).", "Our DFT code, r²SCAN single point, 2 runs (18 atoms): 20 s (32 k-points) and 43 s (144 k-points) on 4 vCPUs (AMD EPYC).", "Our DFT code, HSE06 single point (18 atoms, 32 k-points): 62 s on 16 vCPUs (AMD EPYC).", "Our DFT code, r²SCAN single point with band energies (18 atoms, 64 k-points, bands at 4 k-points): 27 s on 4 vCPUs (AMD EPYC).", "Our DFT code, r²SCAN DFPT Γ-point phonons, permittivity and Born charges with their ground state (18 atoms, 64 k-points, further k-points of its own for the field's response): 2.1 min on 16 vCPUs (Intel Xeon).", "pydefect, finite-size charge corrections, 10 runs: 2 to 3 s each on 4 vCPUs, summing to 28 s.", "Its runs, timed or not, include those on the perfect crystal, and the semilocal search for the defect's structures."]}}